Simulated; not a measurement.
{"formula": "C14H8N2O6U", "space_group": "P-1", "property": "large polarons", "method": {"name": "r²SCAN+rVV10, by Fröhlich's model and Feynman's solution of it, from the band masses, the Born charges and the vibrations at Γ, with the response to a field in r²SCAN", "program": "dft", "known_error": "In our tests on six simple semiconductors and halides, the electrons' coupling lay within 20% of the value that follows from measurements in five (listed by Devreese, arXiv:cond-mat/0004497) and was half of it in CuCl (whose measured phonon we took from memory), and holes, edges of d or f bands and compounds of Pb, Bi or Po weren't tested."}, "notes": ["Spin–orbit coupling is left out. Where an edge is made of the levels of U, other than s levels, it can change that carrier's mass severalfold, and the other values change with the mass.", "Masses are in electron masses, at the polar phonons' energy from each band edge, and α is the Fröhlich coupling. The model leaves out short-range forces, which can trap a carrier whatever its α.", "Here k is in the reciprocal vectors of the cell that is given.", "The remaining notes are on the crystal's structure and ground state.", "The gap in r²SCAN+rVV10 is typically 20 to 30% too narrow, by our tests.", "With spin–orbit coupling a gap in r²SCAN+rVV10 is usually too narrow, so it needn't be nearer the real one than the gap without."], "caution": "Some of these results are doubtful; see the notes after them.", "values": {"electron_frohlich_coupling": null, "electron_polaron_binding_meV": null, "electron_polaron_mass_m_e": null, "hole_frohlich_coupling": 3.94, "hole_polaron_binding_meV": null, "hole_polaron_mass_m_e": null, "mean_longitudinal_polar_phonon_meV": 55}, "structure": {"cell": {"a": 5.005, "b": 5.54, "c": 12.933, "alpha": 96.21, "beta": 92.63, "gamma": 109.87}, "sites": [["N", "2i", 0.4147, 0.061, 0.4974], ["H", "2i", 0.1331, 0.3634, 0.5091], ["H", "2i", 0.1017, 0.658, 0.667], ["H", "2i", 0.3228, 0.9122, 0.3089], ["H", "2i", 0.3534, 0.623, 0.153], ["U", "1a", 0, 0, 0], ["C", "2i", 0.2265, 0.5328, 0.671], ["C", "2i", 0.2431, 0.3708, 0.5842], ["C", "2i", 0.3618, 0.7075, 0.8594], ["C", "2i", 0.3751, 0.5363, 0.7655], ["C", "2i", 0.408, 0.2128, 0.5911], ["C", "2i", 0.4469, 0.7867, 0.3135], ["C", "2i", 0.4635, 0.6247, 0.2271], ["O", "2i", 0.0208, 0.764, 0.0796], ["O", "2i", 0.1716, 0.8099, 0.8603], ["O", "2i", 0.4555, 0.2528, 0.0632]], "relaxed_in": "r²SCAN+rVV10", "starting_structure": "a measured one from the Crystallography Open Database"}, "ground_state": {"method": "r²SCAN+rVV10", "program": "dft", "energy_above_hull_meV_per_atom": 260, "magnetic_order": "none"}, "notes_on_the_results": {"notes": ["ε∞ is 3.86 and ε₀ is 5.25, and 1/ε∞ − 1/ε₀, as a mean over directions, is 0.0699. The longitudinal polar modes that screen most lie between 17 and 188 meV. One mean stands for them only roughly.", "Electrons, at the zone-boundary point k = (0.5, −0.5, 0): the conductivity mass is 8.9, and α uses ⟨√m⟩² = 6.9. Summed over the polar modes, α is 3.26, and with a mean phonon of 55 meV the length √(ħ/2mω) is 3.2 Å. The polaron is bound by 186 meV, and its mass is 21. With the band's anisotropy, the coupling adds to the polaron's mass, to first order, as α = 3.88 would in a round band. By direction and band, the masses run from about 2.6 to 14 or more, so one mass stands for them only roughly. So heavy a carrier, with so short a length, may really be a small polaron, which this model doesn't describe. Many carriers would lie further from the edge than the band was followed, so the conductivity mass and the polaron's mass are rough. None of these numbers for the electrons counts as a value, since in some directions their band turns back short of the energy at which its mass is fitted, so that the fitted masses jump from one direction to the next, and since in r²SCAN+rVV10 another valley at a point near k = (0, −0.5, 0.49), or a flat stretch of the band, lies within 0.05 eV of their edge, and the model leaves that out.", "Holes, at a point near k = (0.3, 0.24, 0.27): the conductivity mass is 12, and α uses ⟨√m⟩² = 12. Summed over the polar modes, α is 3.94, and with a mean phonon of 56 meV the length √(ħ/2mω) is 2.4 Å. The polaron is bound by 232 meV, and its mass is 47. With the band's anisotropy, the coupling adds to the polaron's mass, to first order, as α = 5.49 would in a round band. By direction and band, the masses run from about 4.8 to 110 or more, so one mass stands for them only roughly. The polaron's binding and mass count as no value, and α is rough, since the length is too short for a model that treats the crystal as a continuum.", "Each band within 0.12 eV of an edge is calculated out to 0.4 Å⁻¹ from it, and interpolated smoothly between the calculated directions. The conductivity mass is from the carriers' mean squared speed in those bands, by Boltzmann's weights. Their kT is set to two fifths of the phonons' energy, so that a parabolic band's current would be carried at that energy.", "For the coupling and the range of masses, a band is taken as a parabola in each direction, which understates α and the polaron's mass where it flattens further out. Where it doesn't reach the phonons' energy, the parabola is fitted where it comes nearest to that, and is rough. In the coupling, a split-off band counts by its Boltzmann factor at 300 K, or is left out if it's over 0.04 eV away and flat in some direction. A polaron's mass is the conductivity mass times the factor that Feynman's whole solution gives for the ellipsoid that best fits its band.", "The lowest vibration at Γ, at 37 cm⁻¹, is too near zero to tell whether the crystal would distort.", "With so narrow a calculated gap, ε∞ and a light band's mass can be far off, and the polarons' values with them.", "The remaining notes are on the crystal's structure and ground state.", "Its volume ends 6% smaller than in the measured structure from which it began. The calculation leaves out thermal and zero-point expansion."]}, "run_times": {"this_property": ["r²SCAN+rVV10 finite-difference Γ-point phonons with their ground state (31 atoms, 72 k-points): 45 min on 16 vCPUs (AMD EPYC).", "r²SCAN DFPT permittivity and Born charges with their ground state (31 atoms, 72 k-points, 896-point k-mesh for the field's response in a reduced basis): 17 min on 16 vCPUs (AMD EPYC).", "r²SCAN+rVV10 single point with band energies, 6 runs (31 atoms, 32 k-points): from 7 s (bands at 22 k-points) to 25 s (bands at 393 k-points) on 16 vCPUs (AMD EPYC), summing to 73 s.", "Together these used 17 vCPU-hours."]}}